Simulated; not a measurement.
{"formula": "C20H4F10O6", "space_group": "P2_1/c", "property": "point defect", "of": {"defect": "F vacancy", "site": ["F", "4e", 0.0997, 0.0327, 0.6674]}, "method": {"name": "HSE06 supercell at one k-point, with the atoms held where r²SCAN+rVV10 left them after a search in PBEsol, and corrected for its size", "program": "VASP 6.6.1, with our DFT code for the band gap and the permittivities, and pydefect 0.10.1 for the correction", "known_error": "Seven anion vacancies' levels were 0.5 eV from measured ones on average."}, "notes": ["Charges from +3 to −1 were calculated, in a supercell of 160 atoms whose images lie 11.6 Å apart. There, at one mean-value k-point, away from Γ, VASP relaxed eleven defect structures with PBEsol, and then, with r²SCAN+rVV10, the best at each charge that the defect held. A relaxation stops, often at its first step in the second functional, once it is predicted to gain under 4 meV more in the first or 8 meV in the second, and that gain is counted. One that runs out of steps may have up to 50 meV left. The size correction (after Kumagai and Oba) uses a static permittivity of 2.4 to 3.2 by axis. Of three sites it is on the one that is lowest at a charge of +1, by 0.25 and 2.66 eV in PBEsol. Its other charges were started only there, and on another site its levels may differ. Of the five sites that F has, only three were calculated.", "Only the nearest neighbours are listed, so longer bonds may be left out.", "The remaining notes are on the crystal's structure and ground state.", "In a crystal of molecules, the gap in r²SCAN+rVV10 was typically 35 to 45% narrower than by G₀W₀ in our tests."], "caution": "Some of these results are doubtful; see the notes after them.", "values": {"host_band_gap_eV": 4.66, "stable_charges": [1, 0, -1], "transition_levels": [{"charges": "+1/0", "above_valence_band_eV": 0.52, "below_conduction_band_eV": 4.14}, {"charges": "0/-1", "above_valence_band_eV": 3.33, "below_conduction_band_eV": 1.33}]}, "structure": {"cell": {"a": 5.846, "b": 9.977, "c": 16.893, "beta": 108.88}, "sites": [["C", "4e", 0.0089, 0.187, 0.381], ["C", "4e", 0.0348, 0.0758, 0.3355], ["C", "4e", 0.1468, 0.1993, 0.8831], ["C", "4e", 0.2023, 0.0779, 0.2932], ["C", "4e", 0.3144, 0.1983, 0.8411], ["C", "4e", 0.3433, 0.1906, 0.2957], ["C", "4e", 0.3313, 0.6954, 0.4229], ["C", "4e", 0.409, 0.6732, 0.9564], ["C", "4e", 0.4746, 0.1878, 0.1784], ["C", "4e", 0.4674, 0.5618, 0.984], ["H", "4e", 0.1483, 0.6741, 0.4228], ["H", "4e", 0.4552, 0.6175, 0.4574], ["O", "4e", 0.2757, 0.1854, 0.1282], ["O", "4e", 0.3141, 0.6881, 0.3353], ["O", "4e", 0.4704, 0.6908, 0.2369], ["F", "4e", 0.0997, 0.0327, 0.6674], ["F", "4e", 0.1219, 0.0927, 0.9272], ["F", "4e", 0.1469, 0.6847, 0.0768], ["F", "4e", 0.2314, 0.5305, 0.7515], ["F", "4e", 0.4558, 0.0914, 0.8471]], "relaxed_in": "r²SCAN+rVV10", "starting_structure": "a measured one from the Crystallography Open Database"}, "ground_state": {"method": "r²SCAN+rVV10", "program": "our DFT code", "energy_above_hull_meV_per_atom": 429, "magnetic_order": "none"}, "notes_on_the_results": {"notes": ["VASP then ran HSE06 on three of the defect's structures and on the perfect cell, with the atoms held. Those are the states that were stable in r²SCAN or might become so, and the hybrid hasn't tested any other charge. The valence-band top is the perfect cell's highest level, moved by r²SCAN's step from its k-point to the true top, and the gap of 4.7 eV is HSE06's by our DFT code.", "As the Fermi level rises through the gap, the defect's charge goes from +1 to 0, then −1. (+1/0) lies 0.52 eV above the valence-band top and 4.14 eV below the conduction-band bottom. (0/−1) lies 3.33 eV above the valence-band top and 1.33 eV below the conduction-band bottom.", "Counting from the valence-band top, the study from r²SCAN+rVV10's energies, in the same gap, has (+1/0) at 0.49 eV; (0/−1) at 3.25 eV.", "At a charge of +1, one F atom nearby moves 1.4 Å, to lie between two empty sites, and then has 1 C at 1.33 Å, while 3 other F atoms move 1.2 to 1.4 Å, and two C have formed a bond of 1.52 Å. At a charge of 0, with one unpaired electron and 68% of the atoms' spin on two C, one F atom nearby moves 1.4 Å, and then has 1 C at 1.34 Å, while 3 other F atoms move 1.2 to 1.4 Å, and two C have formed a bond of 1.51 Å. At a charge of −1, one F atom nearby moves 1.4 Å, to lie between two empty sites, and then has 1 C at 1.35 Å, while 3 other F atoms move 1.2 to 1.4 Å, and two C have formed a bond of 1.51 Å.", "At a charge of +1, HSE06 leaves a force of 0.9 eV/Å, net of any in the perfect cell, on an atom, so that state might gain up to some tenths of an eV by relaxing.", "HSE06 often makes so wide a gap too narrow, by a few tenths of an eV or, in the widest, by over 2 eV, so levels may lie further from one edge or both than is given, and one just inside the true gap may be missed.", "The remaining notes are on the crystal's structure and ground state.", "Its volume ends 5% smaller than in the measured structure from which it began. The calculation leaves out thermal and zero-point expansion."]}, "run_times": {"this_property": ["Our DFT code, r²SCAN single point, 2 runs (80 atoms): 10 s (12 k-points) and 39 s (48 k-points) on 16 vCPUs (Intel Xeon).", "Our DFT code, r²SCAN single point with band energies, 3 runs (80 atoms): from 29 s (12 k-points, bands at 20 k-points) to 36 s (12 k-points, bands at 46 k-points) on 16 vCPUs (Intel Xeon), summing to 94 s.", "Our DFT code, HSE06 single point with band energies (80 atoms, 6 k-points, bands at 1 k-point): 3.0 min on 32 vCPUs (Intel Xeon).", "Our DFT code, r²SCAN DFPT Γ-point phonons, permittivity and Born charges with their ground state (80 atoms, 12 k-points, further k-points of its own for the field's response): 7.8 min on 16 vCPUs (Intel Xeon).", "pydefect, finite-size charge corrections, 12 runs: 2 to 4 s each on 4 vCPUs (AMD EPYC), summing to 30 s.", "Its runs, timed or not, include those on the perfect crystal, and the semilocal search for the defect's structures."]}}